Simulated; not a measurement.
{"formula": "Ca3SiO", "space_group": "Imma", "property": "refractive index and optical absorption", "method": {"name": "r²SCAN by independent particles, moved to HSE06's gap, without excitons, local fields, phonons or spin–orbit coupling", "program": "dft", "known_error": "In our tests on 54 crystals with direct gaps over 1.2 eV, it missed the refractive index measured below the gap by 3% on average, while Abbe numbers were about a quarter too high, and absorption near the edge was often only half the measured."}, "notes": ["The remaining notes are on the crystal's structure and ground state.", "A measured crystal that otherwise matches it is reported with a distortion to a lower symmetry, which the calculated one lacks."], "caution": "The crystal's structure or ground state is in some doubt; see the notes after the results.", "structure": {"cell": {"a": 6.637, "b": 9.388, "c": 6.66}, "sites": [["Ca", "4e", 0, 0.25, 0.0368], ["Ca", "8g", 0.25, 0.5185, 0.25], ["Si", "4e", 0, 0.25, 0.5011], ["O", "4a", 0, 0, 0]], "relaxed_in": "r²SCAN", "starting_structure": "a calculated one from the Materials Project"}, "values": {"refractive_index_at_long_wavelengths": 3.55, "electronic_permittivity": 12.6, "refractive_index_at_589_nm": 3.29, "refractive_index_at_589_nm_by_polarisation": {"along a": 3.27, "along b": 3.29, "along c": 3.3}, "birefringence_at_long_wavelengths": 0.015, "birefringence_at_589_nm": 0.034, "abbe_number": null, "onset_of_direct_absorption_at_1_per_μm_eV": 0.6, "onset_above_band_gap_eV": 0.01, "onset_of_direct_absorption_at_10_per_μm_eV": 1.19, "direct_absorption_at_589_nm_per_μm": 24, "efficiency_of_an_ideal_solar_cell_0.5_μm_thick_by_direct_absorption_percent": 18.4}, "ground_state": {"method": "r²SCAN", "program": "dft", "energy_above_hull_meV_per_atom": 0, "magnetic_order": "none"}, "notes_on_the_results": {"notes": ["Every transition is moved up by 0.28 eV, which makes the least direct gap 0.59 eV, as in HSE06. That is also its band gap.", "The transition across r²SCAN's least direct gap, at Γ, is allowed: its Kane energy 2|p|²/m is 2.5 eV, as a mean over polarisations (2.8 along a, 3.8 along b and 1.0 along c). Several states lie at each end, and the Kane energy is summed over those at one end. Another strong transition lies only 0.04 eV higher, and isn't counted.", "The polarisations' onsets lie close together: their spread, from where one reaches 1 per μm to where all do, is 0.02 eV.", "Up to 8 eV, the mean ε₂, smoothed, has a peak of 14 at 3.7 eV.", "Light of 589 nm lies above the direct gap, so the index there is the real part of a complex one, which we haven't tested and which can change fast with the wavelength. The mean index doesn't rise from 656 nm to 486, where it is 3.34 and 3.19, so it has no Abbe number.", "Sunlight (AM1.5G) offers 62.8 mA/cm² above the band gap of 0.59 eV, of which a film 500 nm thick on a mirror, with no reflection at its front, absorbs 62.3. With only the radiative loss of a perfect absorber with that gap, a film's efficiency would be 18.4%.", "The onsets share the error of HSE06's gap. In our tests on 27 semiconductors to which it gave under 1 eV, HSE06 missed the measured gap by 0.2 eV on average.", "The remaining notes are on the crystal's structure and ground state.", "In r²SCAN, a gap as narrow as this crystal's is often half the real one, or less."]}, "run_times": {"this_property": ["HSE06 single point (10 atoms, 4×4×4 k-mesh): 25 s on 16 vCPUs (AMD EPYC).", "r²SCAN single point with independent-particle optics, 2 runs (10 atoms, 180 k-points): 9 s (1 k-point for the optics, 43 empty bands) and 7.0 min (70 empty bands) on 4 vCPUs (AMD EPYC).", "Together these used 35 vCPU-minutes."]}}